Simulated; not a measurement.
{"formula": "FePt2Cu", "space_group": "Pmmm", "property": "orbital make-up of the electronic states", "method": {"name": "r²SCAN, with Löwdin's projections of the states", "program": "our DFT code", "known_error": "In our tests on 61 crystals, our DFT code and VASP agreed within 0.05 eV on a centre and 1 point on a share nine times in ten, but another choice of orbitals often changes a share by 10 to 60% of itself, and typically moves a centre by 0.1 eV, or by 0.3 for an early metal's d and 0.7 for a metal's p."}, "notes": ["Our DFT code projects the states on free atoms' orbitals, made orthogonal by Löwdin's method, and our own script averages over energy, so counts and shares are approximate.", "A shell's centre is the mean energy of the middle 80% of its filled states, over all its element's atoms, and its marks are the means around their 10% and 90% points. Its count includes its share of the bonds, so a formally empty shell has one too.", "Energies are from the Fermi level, and states are counted down to −12 eV. A shell may have gaps between its marks, so its centre is a mean and needn't be a level. Weight in a distant band can pull a mark far out, and the centre too.", "Densities of states are of both spins, and are converged to about 5%, except beside narrow peaks and in dips. Those at the Fermi level are averaged over about 0.1 eV, so beside a steep edge they take in its tail.", "The rest of the states lies in shells that aren't named, such as most elements' outer s, or in no orbital, as between the atoms. Most metals' empty p shells aren't projected on, so their neighbours' counts and shares take in part of that weight.", "These states are calculated without spin–orbit coupling, which would split Pt 5d.", "The remaining notes are on the crystal's structure and ground state.", "r²SCAN puts the magnetic metals Cr, Fe and Co too low in energy beside many of their compounds, so one that has been made can seem unstable, most of all where that element is among its competing phases.", "r²SCAN can give a metal moments that are too large, or that the real one lacks, and can choose the wrong order."], "caution": "The crystal's structure or ground state is in some doubt; see the notes after the results.", "values": {"filled_shells": {"Fe 3d": {"electrons_per_atom": 6.4, "centre_eV": -3.85, "lower_mark_eV": -5.9, "upper_mark_eV": -1.1}, "Pt 5d": {"electrons_per_atom": 9.1, "centre_eV": -3.6, "lower_mark_eV": -5.9, "upper_mark_eV": -1.2}, "Cu 3d": {"electrons_per_atom": 9.7, "centre_eV": -2.56, "lower_mark_eV": -4.5, "upper_mark_eV": -1.2}}, "states_at_the_fermi_level_per_eV_per_atom": 0.46, "mean_states_per_eV_per_atom_in_ranges_from_the_fermi_level": {"−1.5 to 0 eV": 0.96, "−0.3 to 0 eV": 0.48, "0 to 0.3 eV": 0.45, "0 to 1.5 eV": 0.73}, "shares_at_the_fermi_level_percent": {"Fe 3d": 41, "Pt 5d": 29, "Cu 3d": 8, "the rest": 22}, "states_at_the_fermi_level_per_eV_per_atom_of_its_element": {"Fe 3d": 0.76, "Pt 5d": 0.27, "Cu 3d": 0.15}}, "structure": {"cell": {"a": 2.77, "b": 3.555, "c": 5.562}, "sites": [["Fe", "1a", 0, 0, 0], ["Pt", "2t", 0.5, 0.5, 0.2511], ["Cu", "1c", 0, 0, 0.5]], "relaxed_in": "r²SCAN", "starting_structure": "a calculated one from the Alexandria database"}, "ground_state": {"method": "r²SCAN", "program": "our DFT code", "energy_above_hull_meV_per_atom": 16, "magnetic_order": "ferromagnetic"}, "notes_on_the_results": {"notes": ["Within 1.5 eV of the Fermi level the density of states, per eV and atom and averaged over about 0.1 eV, is highest (1.79) at −1.05 eV. Within 1.5 eV of the Fermi level it is lowest (0.39) at −0.45 eV.", "The remaining notes are on the crystal's structure and ground state.", "The crystal lies 16 meV per atom above another structure of this formula, one from OQMD in space group I4/mmm."]}, "run_times": {"this_property": ["Our DFT code, r²SCAN single point with density of states (4 atoms, 910 k-points, 5,472-point k-mesh for the density of states, spin-polarised): 39 s on 16 vCPUs (Intel Xeon)."]}}